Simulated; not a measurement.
{"series": "Ni(CO)4* → Ni(CO)3* + CO*, on the clean faces of conductors", "what_changes": "the face", "about": "These values are gathered from the members' own records, and the series may have further members that aren't given here. A pair of members is compared in the methods that have both. The methods disagree on it if two put it in opposite orders, each by more than any stated margin, and it's otherwise too close to tell if one is within that margin. Signs are counted likewise. A percentage is null where the mean size is within the margin. Agreement between methods doesn't show that they're right.", "quantities": [{"quantity": "the reaction's energy, in eV", "methods_and_checks": ["Plane-wave PAW DFT. rev-vdW-DF2 made the structures and vibrations, from starts that learned potentials proposed, and r²SCAN+rVV10, optB88-vdW and RPBE are single points on those structures. optB88-vdW is close kin to rev-vdW-DF2, so their agreement shows little, and RPBE has no dispersion, so it binds large fragments too weakly. A star marks what is adsorbed. Each fragment is alone in its cell on a clean face, where a film that grows is crowded and rough. Energies are electronic, with no zero-point energy unless they say so. Against 9 binding energies of H, O and small molecules on Ru, Rh and Ir, derived from measurements, the mean absolute error was 0.33 eV (29% of the mean size) in rev-vdW-DF2, 0.49 (43%) in r²SCAN+rVV10, 0.33 (29%) in optB88-vdW and 0.29 (25%) in RPBE. In rev-vdW-DF2, all of them were too strong. RPBE's error is mostly that of NH₃ and two alkanes, which it binds too weakly or not at all. In rev-vdW-DF2, 7 differences between them of over 0.2 eV (0.61 on average) were 25% off, and 100% had the right sign. So rev-vdW-DF2 missed our pass mark (0.2 eV and 25%, with differences under 50% off and 85% right in sign). Trends between faces are barely tested. No measured case had a halogen, a precursor or a large ligand, or was on Mo or a compound. In all 26 whole reactions that were checked against tabulated enthalpies (of metal halides, carbonyls and RuO₄), all four methods put the way from the gaseous precursor to the film too far uphill, by a mean 1.6 to 1.9 eV a molecule (47% to 57% of the mean size). Their spread doesn't show this error, and how it's shared among the steps is unknown."], "members": [{"member": "Ni(111)", "rev-vdW-DF2": -1.15, "r²SCAN+rVV10": -1.12, "optB88-vdW": -1.01, "RPBE": -0.65}, {"member": "NiAl(100)", "rev-vdW-DF2": -1.05, "r²SCAN+rVV10": -1.05, "optB88-vdW": -1.03, "RPBE": -1.06}, {"member": "NiAl(110)", "rev-vdW-DF2": -0.43, "r²SCAN+rVV10": -0.44, "optB88-vdW": -0.4, "RPBE": -0.5}, {"member": "NiSi(010)", "rev-vdW-DF2": -0.8, "r²SCAN+rVV10": -0.78, "optB88-vdW": -0.82, "RPBE": -1.05}, {"member": "NiSi(111)", "rev-vdW-DF2": -0.69, "r²SCAN+rVV10": -0.64, "optB88-vdW": -0.66, "RPBE": -1.04}, {"member": "NiSi₂(111)", "note": "Ni(CO)4* is taken as it lands from the gas, with no full bond from its Ni to the slab. A form with one may be much lower, and may be the one in which it lands on another face.", "rev-vdW-DF2": -0.16, "r²SCAN+rVV10": -0.22, "optB88-vdW": -0.1, "RPBE": 0.28}, {"member": "Ni₂Al₃(10-11)", "note": "Ni(CO)3* is 0.18 eV higher in rev-vdW-DF2 in the lowest pose found with no bond past the usual limit.", "rev-vdW-DF2": -0.7, "r²SCAN+rVV10": -0.89, "optB88-vdW": -0.61, "RPBE": -0.83}, {"member": "δ-Ni₂Si(100)", "rev-vdW-DF2": -1.9, "r²SCAN+rVV10": -2.14, "optB88-vdW": -1.71, "RPBE": -1.65}], "agreement": {"margin": 0.05, "all methods but RPBE": {"on_each_member's_sign": {"agree": 8, "disagree": 0}, "on_each_pair's_order": {"agree": 25, "disagree": 1, "too_close_to_tell": 2}}, "all methods": {"on_each_member's_sign": {"agree": 7, "disagree": 1}, "on_each_pair's_order": {"agree": 19, "disagree": 6, "too_close_to_tell": 3}}, "r²SCAN+rVV10 against rev-vdW-DF2": {"on_each_member's_sign": {"agree": 8, "disagree": 0}, "on_each_pair's_order": {"agree": 26, "disagree": 1, "too_close_to_tell": 1}, "mean_difference": -0.05, "mean_absolute_difference_as_percent_of_the_mean_size": 8.7, "mean_absolute_difference_in_changes_between_members_as_percent_of_their_mean_size": 19.9}, "optB88-vdW against rev-vdW-DF2": {"on_each_member's_sign": {"agree": 8, "disagree": 0}, "on_each_pair's_order": {"agree": 26, "disagree": 0, "too_close_to_tell": 2}, "mean_difference": 0.0675, "mean_absolute_difference_as_percent_of_the_mean_size": 8.4, "mean_absolute_difference_in_changes_between_members_as_percent_of_their_mean_size": 13.4}, "RPBE against rev-vdW-DF2": {"on_each_member's_sign": {"agree": 7, "disagree": 1}, "on_each_pair's_order": {"agree": 20, "disagree": 4, "too_close_to_tell": 4}, "mean_difference": 0.0475, "mean_absolute_difference_as_percent_of_the_mean_size": 29.1, "mean_absolute_difference_in_changes_between_members_as_percent_of_their_mean_size": 62.5}}}, {"quantity": "the barrier, as the rise from the reactants to the highest of them, the top and the products, in eV", "methods_and_checks": ["Plane-wave PAW DFT. rev-vdW-DF2 made the structures and vibrations, from starts that learned potentials proposed, and r²SCAN+rVV10, optB88-vdW and RPBE are single points on those structures. optB88-vdW is close kin to rev-vdW-DF2, so their agreement shows little, and RPBE has no dispersion, so it binds large fragments too weakly. A star marks what is adsorbed. Each fragment is alone in its cell on a clean face, where a film that grows is crowded and rough. Energies are electronic, with no zero-point energy unless they say so. Against 15 barriers of small molecules on Ru, Rh, Ir and NiAl, derived from measurements (three are those of functionals that match molecular beams, one of them RPBE), the mean absolute error was 0.41 eV (46% of the mean size) in rev-vdW-DF2, 0.50 (55%) in r²SCAN+rVV10, 0.35 (39%) in optB88-vdW and 0.16 (18%) in RPBE. On average rev-vdW-DF2 put the 7 from the gas 0.56 eV (77%) too low, the 5 splittings on the surface 0.29 eV (31%) too low and the 3 recombinations 0.28 eV (22%) too high. In rev-vdW-DF2, 29 differences between them of over 0.2 eV (0.87 on average) were 58% off, and 86% had the right sign. So rev-vdW-DF2 missed our pass mark (0.2 eV and 25%, with differences under 50% off and 85% right in sign). RPBE met it. Trends between faces are barely tested. No measured case had a halogen, a precursor or a large ligand, or was on Mo or a silicide. In all 26 whole reactions that were checked against tabulated enthalpies (of metal halides, carbonyls and RuO₄), all four methods put the way from the gaseous precursor to the film too far uphill, by a mean 1.6 to 1.9 eV a molecule (47% to 57% of the mean size). Their spread doesn't show this error, and how it's shared among the steps is unknown."]}]}